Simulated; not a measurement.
{"formula": "CuGaO2", "space_group": "I-42d", "property": "Bader charges", "method": {"name": "r²SCAN, with Bader's analysis of the density", "program": "our DFT code", "known_error": "In our tests on over 100 crystals, our DFT code's and VASP's mean charges of an element differed by 0.01 e in the median, and by about 0.3 e at most, in perchlorates, where our DFT code's match a calculation with all the electrons."}, "notes": ["A Bader charge is not an oxidation state: in a salt it's usually smaller, and in an alloy it also counts how the atoms share the space.", "Our own script averages the atoms' charges, and gives any maximum of the density on a bond between two like atoms of a non-metal or metalloid to those atoms.", "Electrons between the atoms, as in an electride, count as an atom's unless the density has a maximum there.", "The remaining notes are on the crystal's structure and ground state.", "r²SCAN binds monovalent Cu in oxides too weakly against divalent Cu and the metal, by about 0.1 eV for each Cu atom in our test against measurement. So it makes Cu₂O unstable against CuO and Cu, though the real one is stable.", "r²SCAN puts Cu's and Ag's filled d levels too high, so such a compound's gap is typically 0.8 to 1.5 eV too narrow, and can close."], "structure": {"cell": {"a": 4.644, "c": 8.699}, "sites": [["Cu", "4a", 0, 0, 0], ["Ga", "4b", 0, 0, 0.5], ["O", "8d", 0.2946, 0.25, 0.125]], "relaxed_in": "r²SCAN", "starting_structure": "a calculated one from the Open Quantum Materials Database"}, "values": {"mean_charges_e": {"Cu": 0.7, "Ga": 1.89, "O": -1.3}, "mean_basin_volumes_Å3": {"Cu": 13.1, "Ga": 8.6, "O": 12.6}}, "ground_state": {"method": "r²SCAN", "program": "our DFT code", "energy_above_hull_meV_per_atom": 176, "magnetic_order": "none"}, "notes_on_the_results": {"notes": ["The remaining notes are on the crystal's structure and ground state.", "The crystal lies 176 meV per atom above another structure of this formula, one from the Materials Project in space group R-3m."]}, "run_times": {"this_property": ["Our DFT code, r²SCAN single point with Bader charges (8 atoms, 972 k-points): 21 s on 4 vCPUs (AMD EPYC)."]}}